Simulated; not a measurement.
{"formula": "C16H32N2O9", "space_group": "C2", "property": "band gap under pressure", "method": {"name": "r²SCAN+rVV10, from cells of slightly less and more volume with the shape and atoms relaxed, at 0 K", "program": "dft", "known_error": "In our tests of r²SCAN on nine mostly stiff crystals without moments, the gap's dE/d ln V was on average 1.0 eV from the measured one and its dE/dP 7 meV per GPa, though a soft crystal's error per GPa can be many times that."}, "notes": ["Its molecules, chains or layers are only weakly bound to one another, so the modulus, and any slope per GPa, is rough.", "The remaining notes are on the crystal's structure and ground state.", "In a crystal of molecules, the gap in r²SCAN+rVV10 was typically 35 to 45% narrower than by G₀W₀ in our tests."], "structure": {"cell": {"a": 12.199, "b": 7.221, "c": 9.414, "beta": 94.18}, "sites": [["C", "4c", 0.0188, 0, 0.2016], ["C", "4c", 0.0562, 0.3655, 0.3364], ["C", "4c", 0.115, 0.1198, 0.1652], ["C", "4c", 0.1201, 0.5338, 0.3922], ["C", "4c", 0.1999, 0.723, 0.8035], ["C", "4c", 0.2271, 0.0585, 0.2316], ["C", "4c", 0.2254, 0.3879, 0.2201], ["C", "4c", 0.2376, 0.4762, 0.3687], ["H", "4c", 0.0313, 0.3914, 0.689], ["H", "4c", 0.0241, 0.8712, 0.1404], ["H", "4c", 0.0379, 0.4351, 0.0759], ["H", "4c", 0.0478, 1.0132, 0.6182], ["H", "4c", 0.0584, 0.0675, 0.836], ["H", "4c", 0.0657, 0.2535, 0.414], ["H", "4c", 0.0983, 0.6583, 0.3302], ["H", "4c", 0.1074, 0.564, 0.5033], ["H", "4c", 0.1183, 0.1124, 0.0489], ["H", "4c", 0.1098, 0.639, 0.9591], ["H", "4c", 0.1238, 0.7294, 0.7344], ["H", "4c", 0.2045, 0.2154, 0.6907], ["H", "4c", 0.2224, 0.0508, 0.3472], ["H", "4c", 0.2308, 0.8489, 0.0919], ["H", "4c", 0.2379, 0.4946, 0.1399], ["H", "4c", 0.2347, 0.8716, 0.5522], ["O", "2a", 0, 0.5183, 0], ["O", "4c", 0.0181, 0.9562, 0.3481], ["O", "4c", 0.1752, 0.719, 0.9487], ["O", "4c", 0.1834, 0.1202, 0.6187], ["O", "4c", 0.2347, 0.3852, 0.8145], ["N", "4c", 0.1092, 0.3179, 0.2032]], "relaxed_in": "r²SCAN+rVV10", "starting_structure": "a measured one from the Crystallography Open Database"}, "values": {"gap_slope_with_pressure_meV_per_GPa": 121, "gap_slope_with_log_volume_eV": -2.77, "least_direct_gap_slope_with_log_volume_eV": -2.96, "hydrostatic_bulk_modulus_GPa": 22.9}, "ground_state": {"method": "r²SCAN+rVV10", "program": "dft", "energy_above_hull_meV_per_atom": 165, "band_gap_eV": 5.43, "magnetic_order": "none"}, "notes_on_the_results": {"notes": ["With 2% less and more volume (steps of 0.02 in ln V), and the shape and atoms relaxed, the pressure changes by +0.50 and −0.42 GPa, which is a bulk modulus of 22.9 GPa. Each 1% of volume changes a by 0.33%, b by 0.24% and c by 0.43%, and the angles too.", "The r²SCAN+rVV10 gap changes by +56 meV when squeezed and by −55 meV when stretched, so dE/d ln V is −2.77 eV and dE/dP is 121.2 meV per GPa.", "The least direct gap changes by +60 meV when squeezed and by −58 meV when stretched, so its dE/d ln V is −2.96 eV and its dE/dP is 129.2 meV per GPa."]}, "run_times": {"this_property": ["r²SCAN+rVV10 relaxation in a fixed cell, 7 runs (59 atoms, 90 k-points): from 15 s (1 step) to 1.9 min (8 steps) on 16 vCPUs, summing to 8.3 min.", "r²SCAN+rVV10 single point with band energies, 3 runs (59 atoms, 30 k-points, bands at 36 k-points): 22 to 41 s each on 16 vCPUs (Intel Xeon), summing to 90 s.", "Together these used 2.6 vCPU-hours."]}}